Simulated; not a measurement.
{"formula": "CaLaFeVO6", "space_group": "Pc", "property": "vacancy", "of": {"defect": "V vacancy", "charge": 0}, "method": {"name": "r²SCAN+U (U = 2.5 eV on Fe and 1 eV on V) supercell, relaxed in a fixed cell", "program": "dft", "known_error": ""}, "notes": ["Only the neutral defect was calculated, though in a crystal with a gap a charged one may cost less.", "The remaining notes are on the crystal's structure and ground state.", "In our tests on oxides, the gap in r²SCAN with a U missed measured ones by 0.5 eV on average, and was about as often too wide as too narrow.", "r²SCAN+U can choose the wrong magnetic order, or give one to a crystal that really has none."], "caution": "Some of these results are doubtful; see the notes after them.", "values": {"formation_energy_with_its_atom_put_in_its_element_eV": null, "element_as": null, "change_of_net_moment_muB": null}, "structure": {"cell": {"a": 5.472, "b": 5.54, "c": 9.368, "beta": 125.65}, "sites": [["Ca", "2a", 0, 0.2072, 0], ["La", "2a", 0.4787, 0.2789, 0.4996], ["Fe", "2a", 0.2374, 0.251, 0.7507], ["V", "2a", 0.7361, 0.2498, 0.2486], ["O", "2a", 0.0558, 0.033, 0.2877], ["O", "2a", 0.4122, 0.4581, 0.2092], ["O", "2a", 0.486, 0.0302, 0.7132], ["O", "2a", 0.5791, 0.2627, 0.0114], ["O", "2a", 0.9118, 0.2327, 0.4902], ["O", "2a", 0.9905, 0.4652, 0.793]], "relaxed_in": "r²SCAN+U (U = 2.5 eV on Fe and 1 eV on V)", "starting_structure": "a calculated one from the Materials Project"}, "ground_state": {"method": "r²SCAN+U", "program": "dft", "energy_above_hull_meV_per_atom": 21, "magnetic_order": "antiferromagnetic"}, "notes_on_the_results": {"notes": ["Those differ slightly, which adds to the error of any difference between the runs, and can by itself fail a check.", "Its energy isn't settled. With the atom put back, the supercell doesn't return to the crystal's state, but stays 0.24 eV above it. In a supercell of 80 atoms that repeats every 10.9 Å, the calculation gave 6.70 eV for the vacancy, against V's fitted energy. Relaxed again without the vacancy, the supercell stays 0.24 eV above the undistorted crystal, so the vacancy is set against the undistorted one, with only 0.05 eV taken off for that. The cell's net moment changed by 1.00 μB. A lone vacancy's energy in this crystal may be very different, so nothing here counts as a value. A learned potential (PET-OMat) gave DFT its first guess. Five further starting structures for DFT had a new bond or two between the vacancy's anions, or one anion moved into the empty site. One of the second kind gave the lowest form.", "The remaining notes are on the crystal's structure and ground state.", "The lowest calculated mixture of competing phases rests on the fitted energy of Fe, with which that metal's compounds are usually off by 0.1 eV for each of its atoms, and seldom by over 0.3. Alloys and other metal-rich compounds of Fe are left out in r²SCAN+U, and one of them might lower the mixture."]}, "run_times": {"this_property": ["The learned potential PET-OMat, relaxations of a supercell with a vacancy (79 atoms, 1 defect position): 2.1 min on 16 vCPUs (AMD EPYC).", "r²SCAN+U single point, 11 runs (spin-polarised): from 19 s (20 atoms, 64 k-points) to 8.8 min (80 atoms, 48 k-points) on 16 vCPUs (AMD EPYC), summing to 38 min.", "r²SCAN+U relaxation in a fixed cell, 18 runs (79 atoms, 16 k-points, spin-polarised): from 5.2 min (8 steps) to 24 min (25 steps) on 16 vCPUs, summing to 3.7 h.", "r²SCAN+U relaxation in a fixed cell, with its SCF unconverged (80 atoms, 16 k-points, spin-polarised): 20 min on 16 vCPUs (AMD EPYC).", "r²SCAN+U relaxation in a fixed cell (80 atoms, 16 k-points, spin-polarised, 11 steps): 3.6 h on 32 vCPUs (Intel Xeon).", "Together these used 191 vCPU-hours.", "Its runs, timed or not, include those on the perfect crystal, but not any shared ones behind its element's energy."]}}